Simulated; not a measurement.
{"formula": "Pt6AuGa", "space_group": "P4/mmm", "property": "Bader charges", "method": {"name": "r²SCAN, with Bader's analysis of the density", "program": "our DFT code", "known_error": "In our tests on over 100 crystals, our DFT code's and VASP's mean charges of an element differed by 0.01 e in the median, and by about 0.3 e at most, in perchlorates, where our DFT code's match a calculation with all the electrons."}, "notes": ["Sites are numbered by element in the order of the structure's list, and are given only where an element's atoms differ by 0.05 e or more.", "A Bader charge is not an oxidation state: in a salt it's usually smaller, and in an alloy it also counts how the atoms share the space.", "Our own script averages the atoms' charges, and gives any maximum of the density on a bond between two like atoms of a non-metal or metalloid to those atoms.", "Electrons between the atoms, as in an electride, count as an atom's unless the density has a maximum there.", "The values leave out spin–orbit coupling."], "structure": {"cell": {"a": 3.944, "c": 7.903}, "sites": [["Pt", "1a", 0, 0, 0], ["Pt", "1b", 0, 0, 0.5], ["Pt", "4i", 0, 0.5, 0.2603], ["Au", "1c", 0.5, 0.5, 0], ["Ga", "1d", 0.5, 0.5, 0.5]], "relaxed_in": "r²SCAN", "starting_structure": "a calculated one from the Alexandria database"}, "values": {"mean_charges_e": {"Pt": -0.18, "Au": 0.05, "Ga": 1.06}, "charges_of_unlike_sites_e": {"Pt1": -0.07, "Pt2": -0.25, "Pt3": -0.19}, "mean_basin_volumes_Å3": {"Pt": 16.2, "Au": 15.7, "Ga": 10.0}}, "ground_state": {"method": "r²SCAN", "program": "our DFT code", "energy_above_hull_meV_per_atom": 55, "magnetic_order": "none"}, "run_times": {"this_property": ["Our DFT code, r²SCAN single point with Bader charges (8 atoms, 810 k-points): 25 s on 4 vCPUs (AMD EPYC)."]}}